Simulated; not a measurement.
{"formula": "Hf6FeAl2", "space_group": "P-62m", "property": "electric field gradients and quadrupole couplings", "method": {"name": "r²SCAN", "program": "dft", "known_error": "In our tests on 74 crystals, none a known magnet or with a U, 83 quadrupole couplings lay typically 10% from the measured ones, but small ones can be far off, and in four salts with nearly degenerate d orbitals Fe's Mössbauer splittings were mostly 1.6 to 3 times too large."}, "notes": ["The gradients are for atoms at rest. Vzz is the tensor's principal value of largest size. A coupling is the size of eQVzz/h, for the isotope's tabulated quadrupole moment Q (Stone, IAEA, INDC(NDS)-0833, 2021). A site's number counts its element's sites in the structure's order.", "Spin–orbit coupling is left out, which can move the gradients at and beside Hf. In our tests it moved some heavy elements' by next to nothing, and Bi's in Bi₂Se₃ by over half.", "The remaining notes are on the crystal's structure and ground state.", "r²SCAN puts the magnetic metals Cr, Fe and Co too low in energy beside many of their compounds, so one that has been made can seem unstable, most of all where that element is among its competing phases.", "r²SCAN can give a metal moments that are too large, or that the real one lacks, and can choose the wrong order."], "caution": "Some of these results are doubtful; see the notes after them.", "structure": {"cell": {"a": 7.852, "c": 3.283}, "sites": [["Hf", "3f", 0.3933, 0, 0], ["Hf", "3g", 0.7482, 0, 0.5], ["Fe", "1a", 0, 0, 0], ["Al", "2d", "1/3", "2/3", 0.5]], "relaxed_in": "r²SCAN", "starting_structure": "a calculated one from the Materials Project"}, "values": {"sites": {"Hf1": {"Vzz_1e21_V_per_m2": -21.3, "asymmetry": 0.61, "isotope": "177Hf", "quadrupole_coupling_size_MHz": 1734, "highest_NQR_line_MHz": 357}, "Hf2": {"Vzz_1e21_V_per_m2": 4.42, "asymmetry": 0.49, "isotope": "177Hf", "quadrupole_coupling_size_MHz": 360, "highest_NQR_line_MHz": 75.2}, "Fe": {"Vzz_1e21_V_per_m2": 8.58, "asymmetry": 0.0}, "Al": {"Vzz_1e21_V_per_m2": 3.06, "asymmetry": 0.01, "Vzz_axis": "along c", "isotope": "27Al", "quadrupole_coupling_size_MHz": 10.9, "highest_NQR_line_MHz": 3.26}}}, "ground_state": {"method": "r²SCAN", "program": "dft", "energy_above_hull_meV_per_atom": 13, "magnetic_order": "antiferromagnetic"}, "notes_on_the_results": {"notes": ["By Löwdin's projections, Al's p orbital along the axis of Vzz holds 0.72 electrons, and the two across it 0.93 each on average. These counts move charge from anions to cations, so they compare only between sites with like neighbours, and to about 0.03 electron. In our tests such counts followed large changes of a gradient, but not always those of about 10%.", "At Hf1, Hf2 and Fe, a coarser mesh of k-points may change the gradient by up to a quarter, or by 0.04 × 10²¹ V/m² where it is small.", "The gradients are those of the magnetic state, whose order, uneven filling of the orbitals or slight distortion can give a site a gradient or an asymmetry that the structure's symmetry forbids. Where it makes a site's atoms differ, the largest is given. Vzz runs from −21.3 to −20.6 at Hf1 and from +3.94 to +4.42 at Hf2. An NQR line leaves out the hyperfine field of that order, which would split it."]}, "run_times": {"this_property": ["r²SCAN single point with electric field gradients, 2 runs (18 atoms, spin-polarised): 2.1 min (270 k-points) and 2.9 min (540 k-points) on 16 vCPUs (AMD EPYC).", "r²SCAN single point (18 atoms, 270 k-points, spin-polarised): 2.2 min on 16 vCPUs (AMD EPYC).", "Together these used 1.9 vCPU-hours."]}}